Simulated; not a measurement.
{"formula": "Rb2KCrF6", "space_group": "Fm-3m", "property": "magnetic ordering temperature, exchange couplings and magnons", "method": {"name": "r²SCAN+U (U = 1 eV on Cr) fit to collinear orders' energies, with a classical Monte Carlo", "program": "The DFT code and UppASD 6.0.2", "known_error": "On oxides and fluorides with a U it was mostly too low, and came within a quarter of the measured ordering temperature for 7 of 9 in our first test but only 1 of 11 in a second, where it gave 0.1 to 2 times the measured one, and it was far too high for a ferromagnetic iodide."}, "notes": ["These values belong to the calculated collinear order, which may well not be the real one, and another order would have others.", "The couplings are from the energies of collinear orders, with the relaxed crystal held. 10 runs were made, in cells of up to 40 atoms. The k-meshes have 16 to 36 points.", "The model leaves out anisotropy, which can hold a collinear order against a small gain.", "The Curie–Weiss temperature is much rougher than an ordering temperature, and can have the wrong sign where couplings compete.", "A coupling's neighbours are the number of such pairs that an atom of its first site has, on average.", "With the same couplings, quantum spins S would have mean-field and Curie–Weiss temperatures (S + 1)/S times as large as these classical ones.", "With a U the couplings and magnons may still be too strong. Classical spins order too low, which can hide that in the temperature.", "The remaining notes are on the crystal's structure and ground state.", "In our tests on five chlorides and bromides, the gap in r²SCAN with a U was up to 1.5 eV too narrow. We have tested no fluoride, whose gap may be several eV too narrow.", "r²SCAN+U can choose the wrong magnetic order, or give one to a crystal that really has none."], "caution": "Some of these results are doubtful; see the notes after them.", "values": {"curie_temperature_K": null, "mean_field_temperature_K": null, "curie_weiss_temperature_K": -0.93, "model_keeps_the_order": false, "magnon_bandwidth_meV": null, "mean_spins_with_what_they_induce_μB": {"Cr": 3.0}, "chief_couplings": [{"pair": "Cr–Cr", "distance_Å": 6.23, "neighbours": 12, "J_meV": -0.02}, {"pair": "Cr–Cr", "distance_Å": 8.81, "neighbours": 6, "J_meV": 0.0}]}, "structure": {"cell": {"a": 8.814}, "sites": [["Rb", "8c", 0.25, 0.25, 0.25], ["K", "4a", 0, 0, 0], ["Cr", "4b", 0.5, 0.5, 0.5], ["F", "24e", 0.2829, 0, 0]], "relaxed_in": "r²SCAN+U (U = 1 eV on Cr)", "starting_structure": "a measured one from the Crystallography Open Database"}, "ground_state": {"method": "r²SCAN+U", "program": "dft", "energy_above_hull_meV_per_atom": 0, "magnetic_order": "ferromagnetic", "kind_of_order_is_decided_in_this_method": false}, "notes_on_the_results": {"notes": ["They are fitted to E = −Σ J e·e over pairs of unit vectors, so a positive J favours parallel spins. There are 2 couplings, out to 8.8 Å, which take in those of longer bonds. The fit misses the energies by 0.00 meV per spin, where those energies span 0.15 meV per spin. One of the orders lies 0.15 meV per spin below the calculated order.", "All of one atom's couplings add up to: Cr −0.24 meV.", "Cooled in UppASD, the model ends in another collinear order, 0.15 meV per spin below this order. In that state the Cr–Cr pairs at 6.23 Å that are parallel in this order have a mean cosine of −0.33, and the Cr–Cr pairs at 8.81 Å that are parallel in this order have a mean cosine of +0.33.", "In a classical Monte Carlo (UppASD) the cooled state orders at 0.10 K, against 0.26 K in mean field. Since that state isn't the collinear order that was calculated, neither of its temperatures is given as a value.", "The remaining notes are on the crystal's structure and ground state.", "The magnetic order is undecided, since the lowest states are too close to rank with confidence."]}, "run_times": {"this_property": ["r²SCAN+U single point, 6 runs (spin-polarised): from 11 s (20 atoms, 36 k-points) to 43 s (40 atoms, 16 k-points) on 4 vCPUs (AMD EPYC), summing to 2.1 min.", "r²SCAN+U single point, 4 runs (40 atoms, spin-polarised): from 13 s (16 k-points) to 17 s (18 k-points) on 16 vCPUs (AMD EPYC), summing to 57 s.", "UppASD, classical Heisenberg Monte Carlo temperature scan with the model's ground state (1 spin and 9 couplings per cell, supercells of some thousands of spins): 33 s on 16 vCPUs (AMD EPYC).", "Together these used 33 vCPU-minutes."]}}